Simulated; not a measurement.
{"material": "amorphous Al₅₅Si₂₆B₁₉ oxide", "nominal_atomic_percent": {"Al": 20.91, "B": 7.22, "O": 61.98, "Si": 9.89}, "how_its_cells_were_made": "The learned potential PET-MAD-S 1.6 cooled 6 melts of about 100 atoms (starting temperature 3900 to 4500 K) at 110 to 120 K/ps, with its pressure corrected to DFT's, to 45% of their starting temperature, and then to 300 K in a few ps. VASP, in r²SCAN+rVV10 without spin, then relaxed each glass's atoms and volume at 0 K. Springs kept the hot anions from pairing. So fast a quench leaves more disorder than a real glass has, and the composition may really crystallise or unmix.", "cells": 6, "density": {"method": "The volume that VASP's r²SCAN+rVV10 gave after the learned potential's quench.", "known_error": "It was 4% from the measured density (root mean square) in 45 oxide glasses and dense films.", "g_per_cm3": 2.64}, "thermal_conductivity": {"method": "Calculated by the harmonic theory of Allen and Feldman, in r²SCAN+rVV10 without spin, by our plane-wave PAW DFT code. That relaxed each cell's atoms again at its volume, to 0.003 eV/Å, and found its force constants by perturbation theory, at 500 eV and Γ. They were interpolated to 4×4×4 wavevectors, with the long-ranged forces of the Born charges. A mode's diffusivity sums its couplings to the others by the heat flux, and we gave that sum's delta function a Gaussian's standard deviation of 1.6 meV, which is four spacings of the lower half of the modes. The modes have Bose–Einstein statistics, and the structure is frozen at every temperature. Anharmonicity, the long free paths of sound waves, any electrons' heat and a film's interfaces are left out.", "known_error": "It usually reads low, and it failed its check on films. For about 55 bulk oxide glasses at room temperature, it gave a median 0.8 of the measured value, and 0.65 to 1.1 for eight in ten. About a quarter of those were measured as diffusivities, which we multiplied by our own heat capacities. For 19 oxide and nitride films the median was 0.8 too, but that range was 0.5 to 1.6, and it predicted the changes between one laboratory's films no better than assuming none. In–Zn and In–Ga–Zn oxides read 0.45 to 0.75, and no oxide of Hf or Zr could be checked. Other temperatures are nearly unchecked, and the cold values can be much lower still, as Si₃N₄'s was at 100 K.", "numerical_tests": "In tests on three to fourteen oxide cells each, other k-points, a higher cutoff or HSE06 moved the value at 300 K by under 2%. Twice the atoms moved Al₂O₃'s by 2%, and SiO₂'s by −1 ± 8%. VASP's force constants, with our own sum, agreed within 3% in two cells.", "at_300_k_w_per_m_k": 1.01, "its_standard_error_over_the_cells": 0.03, "by_cell_at_300_k_w_per_m_k": {"1": 0.99, "2": 1.03, "3": 0.984, "4": 1.1, "5": 1.02, "6": 0.907}, "thermal_diffusivity_at_300_k_mm2_per_s": 0.483, "by_temperature_w_per_m_k": {"100 K": 0.442, "150 K": 0.651, "200 K": 0.807, "250 K": 0.921, "300 K": 1.01, "400 K": 1.12, "500 K": 1.18, "600 K": 1.23}}, "minimum_thermal_conductivity": {"method": "Cahill and Pohl's formula, for comparison, with the speeds of sound from Voigt's averages of VASP's r²SCAN+rVV10 elastic constants. For those a learned potential proposed how the ions follow a strain.", "known_error": "For about 75 oxides and nitrides, the value at 300 K was a median 1.0 times the measured one, and 0.7 to 1.6 for eight in ten. Such cells' Young's moduli average about a fifth under the measured ones, so the speeds are probably a tenth low.", "longitudinal_and_transverse_speeds_km_per_s": [6.53, 3.8], "at_300_k_w_per_m_k": 1.2, "at_high_temperature_w_per_m_k": 1.5}, "thermodynamics": {"method": "Our harmonic sums over the same r²SCAN+rVV10 modes of our DFT code, at constant volume.", "known_error": "They weren't checked against measurements. They leave out anharmonicity, expansion, the glass transition and the configurational entropy.", "heat_capacity_j_per_g_k": {"100 K": 0.254, "150 K": 0.42, "200 K": 0.564, "250 K": 0.686, "300 K": 0.786, "400 K": 0.934, "500 K": 1.03, "600 K": 1.1}, "vibrational_entropy_at_300_k_j_per_k_and_mole_of_atoms": 13.3, "zero_point_energy_mev_per_atom": 102.0}, "vibrations": {"method": "Our sums over the same harmonic r²SCAN+rVV10 modes and Allen–Feldman diffusivities of our DFT code, with the cells pooled. A participation ratio is 1 where all atoms share a mode's energy equally.", "known_error": "They weren't checked against measurements. In four cells of various glasses, VASP's wavenumbers agreed within about 5 cm⁻¹ (root mean square). So small a cell describes the lowest band poorly, and overstates a localised mode's participation ratio.", "columns": ["per cent of the modes", "their mean diffusivity in mm²/s", "per cent of the conductivity at 300 K", "their mean participation ratio at Γ", "per cent of the infrared intensity at Γ, by the Born charges of every cell"], "by_wavenumber_per_cm": {"0 to 100": [4.1, 0.937, 12.9, 0.4, 0.2], "100 to 200": [11.4, 0.662, 24.8, 0.46, 1.2], "200 to 300": [12.7, 0.557, 21.6, 0.46, 2.8], "300 to 400": [12.8, 0.465, 16.3, 0.45, 5.4], "400 to 500": [10.7, 0.389, 9.8, 0.45, 7.9], "500 to 600": [8.6, 0.334, 5.7, 0.37, 7.9], "600 to 700": [9.4, 0.277, 4.2, 0.32, 10.9], "700 to 800": [8.0, 0.233, 2.4, 0.29, 11.9], "800 to 900": [5.7, 0.192, 1.1, 0.18, 9.5], "900 to 1000": [4.0, 0.119, 0.4, 0.1, 6.4], "1000 to 1100": [4.6, 0.098, 0.3, 0.09, 9.8], "1100 to 1200": [3.5, 0.181, 0.3, 0.08, 9.5], "1200 to 1300": [1.3, 0.103, 0.0, 0.06, 4.2], "1300 to 1400": [1.0, 0.081, 0.0, 0.04, 2.8], "1400 to 1500": [1.3, 0.119, 0.0, 0.04, 6.0], "1500 to 1600": [0.8, 0.072, 0.0, 0.03, 3.6], "1600 to 1700": [0.1, 0.027, 0.0, 0.02, 0.2]}}, "dielectric_response": {"method": "Perturbation theory in r²SCAN+rVV10 by our DFT code, on a shifted 2×2×2 mesh, with the ions' part from the harmonic modes at Γ. One soft mode can dominate that part in a cell, so these are medians over every cell.", "known_error": "These weren't themselves checked against measurements. In 356 oxide cells both constants were a median 2% above those of a method in VASP, whose static constant erred by about 25% against measured oxides. That one was 1.6 to 1.8 times too high for five of nine films with much La or Zr, and only 0.4 to 0.6 of the four highest measured constants, those of Nb₂O₅, SrTa₂O₆, LaLuO₃ and a bismuth borate.", "electronic_dielectric_constant": 2.49, "static_dielectric_constant": 6.09, "mean_born_charges_e": {"Al": 2.75, "B": 2.16, "O": -1.69, "Si": 3.17}}, "run_times": ["r²SCAN+rVV10 relaxation, perturbation theory with a field and Allen–Feldman sums in our DFT code, 6 runs (97 to 100 atoms): 405 to 487 s each on 16 vCPUs (AMD EPYC)."]}